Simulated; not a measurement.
{"property": "how strain changes a hop's barrier", "host": "orthorhombic Si2N2O", "formula": "Si2N2O", "defect": "an interstitial F", "symbol": "F_i", "method": "Plane-wave PAW DFT, in a supercell of 160 sites with one k-point away from Γ, Gaussian smearing of 0.01 eV and no symmetry, at 0 K and without vibrations, dispersion or spin–orbit coupling. The starts are the lowest form and the highest saddle of the lowest path for long-range travel that a search with elastic bands had found in r²SCAN, without strain and with an older build. r²SCAN relaxed the atoms to 0.005 eV/Å without strain, and to 0.01 at each strain of the series. The saddle, to twice those forces, came from a minimum-mode search that tested its curvature and order once but not its ends, and was mostly followed by relaxations across that mode and our own Newton steps along it. HSE06 and PBEsol each moved the atoms again, without strain. Each method has its own lattice and elastic constants, and its cutoff's middle is 570 eV in r²SCAN, 510 eV in HSE06 and 510 eV in PBEsol. Each relaxed cell was searched for lower electronic states. A strained one starts from the unstrained structure and magnetic order, so another form may come lower under strain. Dipoles come from the stress less the perfect supercell's, averaged over the defect's own symmetry. Charged formation energies have Kumagai and Oba's correction, with r²SCAN's static permittivity and its slope in the strain. Their dipoles take the band edge's own slope, in place of the program's estimated offset. A barrier is a plain difference of energies.", "known_error": "This kind missed its check against measurements. The main methods missed five measured migration volumes, all small, by 93% of their mean size on average. Only one was in a host with a gap, germanium, where r²SCAN has the right sign but over twice the size. No saddle's anisotropy was checked. A migration volume can depend on the supercell's size, mostly in oxides and Ge. In r²SCAN a larger supercell changed 13 of 77 migration volumes by over 10% and 0.5 Å³, with a median of 19% among those. Ten of them were among the 32 in oxides, and two among the five in Ge.", "definitions": "Strain and stress are positive in tension. The conventional cell's a lies along x and its b in the plane of x and y, and tensors are listed as xx, yy, zz, yz, xz and xy. The elastic dipole is minus the formation energy's slope in the strain, with the atoms' chemical potentials fixed. The relaxation volume is that energy's slope in the pressure, where 1 Å³ is 6.24 meV/GPa. It's the crystal's change of volume at a fixed number of sites. An atom's listed neighbours are only its nearest, and may leave out bonds that are over about a tenth longer. A charged defect's values depend on where its electrons go, and have the Fermi level tied to the valence band's top unless they name the conduction band. Where a strain splits either edge, dipoles and slopes take its mean. The barrier is the saddle's energy over the lowest form's, which needn't lie beside it, and leaves out the defect's formation. The migration dipole is the saddle's less the mean over the lowest form's orientations, and a positive migration volume means that pressure raises the barrier. Under biaxial strain the crystal is a film on the named plane with a free face, and under uniaxial stress a bar along the named direction with free sides, both by linear elasticity.", "notes": ["This charge needn't be the stable one at a given Fermi level.", "Without strain, one such path runs only along one line, or any equivalent one, and the search found none as low that spreads further."], "host_crystal": {"space_group": "Cmc2_1", "a_b_c_Å": {"r²SCAN": [8.885, 5.501, 4.856], "HSE06": [8.887, 5.506, 4.857], "PBEsol": [8.92, 5.517, 4.864]}, "volume_per_atom_Å3": {"r²SCAN": 11.87, "HSE06": 11.88, "PBEsol": 11.97}, "bulk_modulus_GPa": {"r²SCAN": 134, "HSE06": 143, "PBEsol": 123}, "elastic_constants_in_r²SCAN_GPa": {"C11": 322, "C12": 78, "C13": 51, "C22": 245, "C23": 31, "C33": 338, "C44": 144, "C55": 64, "C66": 79}, "band_gap_eV": {"r²SCAN": 5.63, "HSE06": 6.59, "PBEsol": 4.95}, "gap_under_pressure_meV_per_GPa": {"r²SCAN": 66.4, "HSE06": 57.8, "PBEsol": 64.8}}, "lowest_form": {"charge": -1, "net_spin_μB": 0, "structure_in_r²SCAN": {"point_group_within_0.1_Å": "1", "in_words": "One F lies between the sites, with 1 Si at 1.73 Å. One O has 2 Si at 1.61 to 1.65 Å, and lies 0.60 Å from a site of O, which in the perfect crystal has 2 neighbours at a mean 1.62 Å. The host's other largest moves are Si by 0.33 Å.", "nearest_atoms_Å": ["O 0.31 0.88 -0.62", "F -0.31 -0.88 0.62", "Si 1.83 0.81 -0.08", "Si -1.15 0.51 0.04"]}, "Bader_charges_and_volumes_in_r²SCAN": "F -0.89 e and 13.8 Å³; O -1.68 e and 14.5 Å³; the perfect host's N -2.41 e and 17.5 Å³; the perfect host's O -1.70 e and 17.9 Å³; the perfect host's Si +3.26 e and 3.0 Å³", "elastic_dipole_eV": {"r²SCAN": [10.0, 5.3, 5.1, -0.3, -1.7, 3.7], "HSE06": [9.5, 4.2, 4.6, -0.3, -1.7, 3.7], "PBEsol": [9.4, 4.8, 4.7, 0.0, -1.6, 3.3]}, "relaxation_volume_Å3": {"r²SCAN": 7.8, "HSE06": 6.4, "PBEsol": 7.8}, "relaxation_volume_with_the_Fermi_level_at_the_conduction_band_Å3": {"r²SCAN": -2.9, "HSE06": -2.9, "PBEsol": -2.6}}, "saddle": {"charge": -1, "net_spin_μB": 0, "structure_in_r²SCAN": {"point_group_within_0.1_Å": "1", "in_words": "One F lies between the sites, with 1 Si at 1.76 Å. One O lies between the sites, with 2 Si at 1.58 to 1.65 Å. A site of O, which in the perfect crystal has 2 neighbours at a mean 1.62 Å, is empty, with 1 Si at 1.46 Å and 1 Si at 1.75 Å from its middle. The host's other largest moves are N by 0.36 Å.", "nearest_atoms_Å": ["O 0.26 -0.82 0.52", "F -0.42 0.93 -0.66", "Si -1.28 -0.29 0.28", "Si 1.82 -0.56 0.43", "N -2.70 0.72 -0.29"]}, "Bader_charges_and_volumes_in_r²SCAN": "F -0.89 e and 14.9 Å³; O -1.68 e and 14.1 Å³", "elastic_dipole_eV": {"r²SCAN": [16.9, 3.7, 7.2, 2.7, 4.4, -6.8], "HSE06": [15.8, 2.3, 6.4, 2.7, 4.4, -6.9], "PBEsol": [16.1, 3.5, 6.8, 2.6, 3.9, -6.2]}, "relaxation_volume_Å3": {"r²SCAN": 9.9, "HSE06": 8.0, "PBEsol": 10.3}, "relaxation_volume_with_the_Fermi_level_at_the_conduction_band_Å3": {"r²SCAN": -0.7, "HSE06": -1.3, "PBEsol": -0.1}}, "hop": {"largest_moves_between_its_ends": "F by (0.2, -1.5, -2.3) Å and O by (0.0, 0.7, 1.1) Å", "barrier_eV": {"r²SCAN": 0.98, "HSE06": 0.97, "PBEsol": 0.89}, "migration_dipole_eV": {"r²SCAN": [6.9, -1.7, 2.1, 2.7, 4.4, -6.8], "HSE06": [6.3, -1.9, 1.8, 2.7, 4.4, -6.9], "PBEsol": [6.7, -1.3, 2.1, 2.6, 3.9, -6.2]}, "migration_volume_Å3": {"r²SCAN": 2.1, "HSE06": 1.6, "PBEsol": 2.5}, "slopes_of_the_barrier": {"meV_per_%_of_biaxial_strain": {"(0 0 1)": {"r²SCAN": -47, "HSE06": -39, "PBEsol": -48}}, "meV_per_%_of_strain_under_uniaxial_stress": {"[1 0 0]": {"r²SCAN": -71, "HSE06": -67, "PBEsol": -68}}}, "classical_rates_with_an_assumed_prefactor_of_1e13_per_s": {"at_400_°C": {"log10_of_hops_per_s": {"r²SCAN": 5.6, "HSE06": 5.8, "PBEsol": 6.3}, "factor_at_1_GPa_of_pressure": {"r²SCAN": 0.79, "HSE06": 0.84, "PBEsol": 0.76}, "range_of_the_methods_in_decades": 0.7}}}, "agreement_of_the_methods": "Each of the defect's volumes and slopes has 3 methods. Of the 7 that aren't close to zero, they agree on every sign, and their range is a median 20% of the largest size.", "series_in_r²SCAN": {"hydrostatic_pressure": {"volume_change_%": [-1.5, 0.0, 1.5], "pressure_GPa": [1.95, 0.0, -2.08], "lowest_form": {"mean_distance_from_F_to_its_1_nearest_Si_Å": [1.725, 1.727, 1.726]}, "saddle": {"mean_distance_from_F_to_its_1_nearest_Si_Å": [1.762, 1.76, 1.758]}, "barrier_eV": [1.015, 0.984, 0.962]}, "biaxial_strain_on_(0 0 1)": {"strain_%": [-2.0, -1.0, 0.0, 1.0, 2.0], "stress_GPa": [-6.44, -3.37, 0.0, 3.68, 7.53], "volume_change_per_unit_strain": 1.76, "lowest_form": {"mean_distance_from_F_to_its_1_nearest_Si_Å": [1.727, 1.728, 1.727, 1.723, 1.718]}, "saddle": {"mean_distance_from_F_to_its_1_nearest_Si_Å": [1.762, 1.76, 1.76, 1.759, 1.754]}, "barrier_eV": [1.118, 1.041, 0.984, 0.945, 0.922]}, "uniaxial_stress_along_[1 0 0]": {"strain_%": [-1.0, 0.0, 1.0], "stress_GPa": [-2.91, 0.0, 2.94], "volume_change_per_unit_strain": 0.57, "lowest_form": {"mean_distance_from_F_to_its_1_nearest_Si_Å": [1.731, 1.727, 1.722]}, "saddle": {"mean_distance_from_F_to_its_1_nearest_Si_Å": [1.765, 1.76, 1.756]}, "barrier_eV": [1.058, 0.984, 0.915]}}, "run_times": ["r²SCAN relaxation and search for lower states of the perfect supercell, in the DFT code (160 atoms): 101 s on 8 vCPUs (AMD EPYC).", "r²SCAN relaxation and search for lower states, in the DFT code (161 atoms): 151 s on 8 vCPUs (AMD EPYC).", "r²SCAN relaxations and searches for lower states under strain of the perfect supercell, in the DFT code, 3 runs (160 atoms): 156 to 574 s each on 8 vCPUs (AMD EPYC).", "r²SCAN relaxations and searches for lower states under strain, in the DFT code (161 atoms): 858 s on 8 vCPUs (AMD EPYC).", "r²SCAN saddle search and search for lower states, in the DFT code (161 atoms): 456 s on 8 vCPUs (AMD EPYC).", "r²SCAN saddle searches and searches for lower states under strain, in the DFT code (161 atoms): 1,106 s on 8 vCPUs (AMD EPYC).", "HSE06 relaxation and search for lower states of the perfect supercell, in the DFT code (160 atoms): 24 s on one H200.", "HSE06 relaxation and search for lower states, in the DFT code (161 atoms): 28 s on one H100.", "HSE06 saddle search and search for lower states, in the DFT code (161 atoms): 27 s on one H200.", "PBEsol relaxation and search for lower states of the perfect supercell, in the DFT code (160 atoms): 53 s on 8 vCPUs (AMD EPYC).", "PBEsol relaxation and search for lower states, in the DFT code (161 atoms): 103 s on 8 vCPUs (AMD EPYC).", "PBEsol saddle search and search for lower states, in the DFT code (161 atoms): 99 s on 8 vCPUs (AMD EPYC)."]}